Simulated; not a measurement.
{"formula": "K3NaRe2O9", "space_group": "P6_3/mmc", "property": "dielectric response", "method": {"name": "r²SCAN perturbation theory, at 0 K", "program": "dft"}, "notes": ["The indices and the reflectance, at normal incidence, hold well below the gap and above the vibrations, and the polarisability is by Clausius and Mossotti's relation. A single permittivity is a mean over directions, and the single index and the reflectance follow from the mean electronic permittivity. The principal indices are listed lowest first, and the birefringence is their spread.", "Tensors have x along a and y in the plane of a and b, and a Born tensor is that of the atom at its site's listed position, with a row for each direction of the field. An element's sites are numbered in the structure's order.", "The listed frequencies are harmonic, at Γ and transverse, with each degenerate set given once, and a negative one is imaginary. Stability away from Γ wasn't calculated.", "The values leave out spin–orbit coupling.", "The remaining notes are on the crystal's structure and ground state.", "The gap in r²SCAN is typically 20 to 30% too narrow, by our tests."], "values": {"static_permittivity": null, "electronic_permittivity": 3.03, "ionic_permittivity": null, "refractive_index": 1.74, "principal_refractive_indices": [1.72, 1.72, 1.782], "birefringence": 0.062, "reflectance_below_the_gap": 0.073, "electronic_polarisability_Å3_per_formula_unit": 21.5, "static_permittivity_tensor": null, "electronic_permittivity_tensor": [[2.96, 0, 0], [0, 2.96, 0], [0, 0, 3.18]], "born_charges_e": [{"site": "K1", "mean": 1.14, "tensor": [[1.4, 0, 0], [0, 1.4, 0], [0, 0, 0.63]]}, {"site": "K2", "mean": 1.25, "tensor": [[1.27, 0, 0], [0, 1.27, 0], [0, 0, 1.22]]}, {"site": "Na", "mean": 1.52, "tensor": [[1.47, 0, 0], [0, 1.47, 0], [0, 0, 1.63]]}, {"site": "Re", "mean": 4.55, "tensor": [[4.25, 0, 0], [0, 4.25, 0], [0, 0, 5.15]]}, {"site": "O1", "mean": -1.74, "tensor": [[-0.9, 0, 0], [0, -2.22, 0], [0, 0, -2.1]]}, {"site": "O2", "mean": -1.51, "tensor": [[-0.8, 0, 0], [0, -2.28, -0.62], [0, -1.1, -1.45]]}], "infrared_active_frequencies_cm-1": [84, 108, 121, 125, 192, 224, 232, 330, 337, 389, 526, 600, 858, 907], "permittivity_that_each_adds": null, "other_optical_frequencies_cm-1": [-128, -111, -27, 40, 41, 51, 52, 55, 61, 87, 89, 106, 110, 118, 123, 124, 125, 128, 156, 160, 180, 203, 223, 225, 256, 331, 336, 342, 375, 375, 379, 388, 502, 504, 526, 660, 661, 664, 833, 840, 851, 938, 939, 940], "highest_polar_longitudinal_frequency_cm-1": 936}, "structure": {"cell": {"a": 5.997, "c": 14.309}, "sites": [["K", "2b", 0, 0, 0.25], ["K", "4f", "1/3", "2/3", 0.1155], ["Na", "2a", 0, 0, 0], ["Re", "4f", "1/3", "2/3", 0.6488], ["O", "6h", 0.5298, 0.0596, 0.25], ["O", "12k", 0.1819, 0.3638, 0.5935]], "relaxed_in": "r²SCAN", "starting_structure": "a calculated one from the Materials Project"}, "ground_state": {"method": "r²SCAN", "program": "dft", "energy_above_hull_meV_per_atom": 0, "magnetic_order": "none"}, "notes_on_the_results": {"notes": ["The static permittivity is too unsure to count as a result. A vibration at Γ is imaginary, at 128i cm⁻¹, so in r²SCAN the crystal would distort, unless zero-point motion or heat holds it. The ions' response holds only at a minimum. Moving the atoms along the vibration at 128i cm⁻¹ would lower the space group to C2/c or C2/m, or further, depending on how its components are combined. As calculated, the static permittivity would be 8.34 in the plane of a and b and 9.03 along c, with a mean of 8.57.", "The lowest optical vibration's kinetic energy is 74% O and 25% Re, and the highest one's 97% O.", "By site, the lowest vibration's kinetic energy is 59% O2, 25% Re and 15% O1.", "The structure's symmetry forbids piezoelectricity."], "on_the_method": {"known_error": "In our tests against measurements, in r²SCAN, electronic permittivities under 5, in transition metals' compounds, were typically 10% off (4 crystals)."}}, "run_times": {"this_property": ["r²SCAN DFPT Γ-point phonons, permittivity and Born charges with their ground state (30 atoms, 50 k-points, further k-points of its own for the field's response): 2.2 min on 16 vCPUs (Intel Xeon)."]}}